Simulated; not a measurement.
{"formula": "Ni2ZnSi", "space_group": "P4/mmm", "property": "relaxed structure and formation energy", "method": {"name": "r²SCAN", "program": "dft", "known_error": "On alloys and other crystals with few anions or none in our tests, it missed measured formation enthalpies by 0.05 eV per atom and volumes by 1.5% on average."}, "notes": ["A learned potential took the relaxation's first steps, and DFT finished it. No distortion of lower symmetry was looked for, except any that an order of spins or orbitals brings, so the crystal may be unstable against one.", "The hull is built from a list of measured and predicted phases of these elements, in the same method. Most of those were relaxed by a learned potential and then loosely by DFT, which in a few left the potential's cell as it was.", "In our tests the cohesive energies of 22 transition metals missed by 0.4 eV per atom on average, and a compound carries its elements' errors in proportion.", "The states at the Fermi level are averaged over about 0.1 eV.", "The formation energy is relative to ferromagnetic fcc Ni, hcp Zn and diamond Si."], "values": {"formation_energy_eV_per_atom": -0.394, "energy_above_hull_meV_per_atom": 34, "cohesive_energy_eV_per_atom": 4.26, "band_gap_eV": 0.0, "states_at_fermi_level_per_eV_per_atom": 0.36, "unenhanced_sommerfeld_coefficient_mJ_per_K2_per_mol_of_atoms": 0.84, "density_g_per_cm3": 7.77, "volume_Å3_per_atom": 11.26, "magnetic_order": "none", "dimensions_of_bonding": 3, "is_polar": false, "nearest_neighbours_Å": {"Ni–Si": 2.34, "Ni–Zn": 2.58}, "neighbours": {"Ni": "4 Si at 2.34 Å, 4 Zn at 2.58 Å and 5 Ni (1 at 2.64 and 4 at 2.72 Å)", "Zn": "8 Ni at 2.58 Å and 4 Zn at 2.72 Å", "Si": "8 Ni at 2.34 Å and 4 Si at 2.72 Å"}, "shortest_distances_of_other_pairs_Å": {"Zn–Si": 3.03}, "lowest_mixture_of_other_formulas": [{"formula": "Ni2Si", "space_group": "Pnma", "share_of_atoms": 0.5, "formation_energy_eV_per_atom": -0.529, "structure_is_from": "the Materials Project"}, {"formula": "Ni2Zn3Si", "space_group": "Fd-3m", "share_of_atoms": 0.5, "formation_energy_eV_per_atom": -0.328, "structure_is_from": "the Materials Project"}], "energy_above_that_mixture_meV_per_atom": 34}, "structure": {"cell": {"a": 2.725, "c": 6.066}, "sites": [["Ni", "2g", 0, 0, 0.2823], ["Zn", "1c", 0.5, 0.5, 0], ["Si", "1d", 0.5, 0.5, 0.5]], "relaxed_in": "r²SCAN", "before_relaxation": {"source": "a calculated one from the Alexandria database", "space_group": "P4/mmm", "cell": {"a": 2.775, "c": 6.084}, "sites": [["Ni", "2g", 0, 0, 0.283], ["Zn", "1c", 0.5, 0.5, 0], ["Si", "1d", 0.5, 0.5, 0.5]]}}, "notes_on_the_results": {"notes": ["Another structure of this formula, one from the Materials Project in space group Fm-3m, lies 25 meV per atom above the crystal.", "The relaxed crystal is itself among the listed phases, one from Alexandria.", "No lower state came from starting with parallel spins."]}, "run_times": {"relaxation_and_ground_state": ["The learned potential PET-OMat, first guess at the structure, which DFT may not use (4 atoms): 8 s on 4 vCPUs (AMD EPYC).", "r²SCAN single point, 4 runs (4 atoms): from 4 s (648 k-points, light settings) to 20 s (648 k-points, spin-polarised, light settings) on 4 vCPUs (Intel Xeon), summing to 41 s.", "r²SCAN relaxation (4 atoms, 784 k-points, 7 steps): 26 s on 4 vCPUs (Intel Xeon).", "r²SCAN relaxation (4 atoms, 4,536 k-points, 9 steps): 32 s on 16 vCPUs (Intel Xeon).", "r²SCAN single point with band energies (4 atoms, 968 k-points, bands at 413 k-points): 9 s on 4 vCPUs (Intel Xeon).", "Together these used 14 vCPU-minutes."]}}